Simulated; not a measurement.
{"formula": "Ni(O2)2F2", "space_group": "Pca2_1", "property": "relaxed structure and formation energy", "method": {"name": "r²SCAN+rVV10", "program": "dft", "known_error": "On crystals of molecules or chains in our tests, it missed measured formation enthalpies by 0.07 eV per atom and volumes by 3% on average. Its competing phases and elements may have used one too. Put on one zero, their energies agreed within 0.13 meV per atom in nine of ten, but about one magnetic run in fifty ended in another state."}, "notes": ["DFT took every step of the relaxation. No distortion of lower symmetry was looked for, except any that an order of spins or orbitals brings, so the crystal may be unstable against one.", "The hull is built from a list of measured and predicted phases of these elements, in the same method. Most of those were relaxed by a learned potential and then loosely by DFT, which in a few left the potential's cell as it was.", "In our tests the cohesive energies of 22 transition metals missed by 0.4 eV per atom on average, and a compound carries its elements' errors in proportion.", "A label such as O1 counts that element's sites, in the structure's order.", "Our list of phases has no other structure of this formula, so none was compared.", "Its gap is called direct or indirect in the zone of the magnetic cell, which is twice as large as the crystal's primitive cell and folds its bands.", "Without a U, the gap in r²SCAN+rVV10 of a compound with moments on an open d shell can be several times too narrow.", "r²SCAN+rVV10 can choose the wrong magnetic order, or give one to a crystal that really has none."], "caution": "Some of these results are doubtful; see the notes after them.", "values": {"formation_energy_eV_per_atom": -0.884, "energy_above_hull_meV_per_atom": 130, "cohesive_energy_eV_per_atom": 3.47, "band_gap_eV": 1.56, "gap_is_direct": false, "least_direct_gap_eV": 1.61, "density_g_per_cm3": 2.99, "volume_Å3_per_atom": 12.77, "magnetic_order": "antiferromagnetic", "kind_of_order_is_decided_in_this_method": true, "net_moment_μB_per_formula_unit": 0.0, "dimensions_of_bonding": 1, "is_polar": true, "nearest_neighbours_Å": {"O–O": 1.21, "Ni–F": 1.9}, "neighbours": {"Ni": "4 F at 1.90 to 1.96 Å and 2 O at 2.03 and 2.04 Å [NiF₄O₂ octahedron, angles 81 to 102°]", "O1 and O4": "1 O at 1.21 to 1.22 Å", "O2 and O3": "1 O at 1.21 to 1.22 Å and 1 Ni at 2.03 to 2.04 Å (O–O–Ni 120 to 123°)", "F1 and F2": "2 Ni at 1.90 to 1.96 Å (98 to 99° apart)"}, "shortest_distances_of_other_pairs_Å": {"Ni–Ni": 2.91}, "lowest_mixture_of_other_formulas": [{"formula": "O2", "space_group": "C2/m", "share_of_atoms": 0.571, "formation_energy_eV_per_atom": -0.068, "structure_is_from": "the Materials Project"}, {"formula": "NiF2", "space_group": "P4_2/mnm", "share_of_atoms": 0.429, "formation_energy_eV_per_atom": -2.276, "structure_is_from": "the Materials Project"}], "energy_above_that_mixture_meV_per_atom": 130}, "structure": {"cell": {"a": 14.265, "b": 4.8, "c": 5.22}, "sites": [["Ni", "4a", 0.205, 0.3173, 0], ["O", "4a", 0.0512, 0.4846, 0.3078], ["O", "4a", 0.1098, 0.5766, 0.1616], ["O", "4a", 0.095, 1.0738, 0.8875], ["O", "4a", 0.081, 1.0071, 0.6669], ["F", "4a", 0.207, 0.0994, 0.3037], ["F", "4a", 0.1981, 0.5219, 0.6872]], "relaxed_in": "r²SCAN+rVV10", "before_relaxation": {"source": "a calculated one from the Alexandria database", "space_group": "Pca2_1", "cell": {"a": 12.239, "b": 5.85, "c": 5.862}, "sites": [["Ni", "4a", 0.2496, 0.2284, 0], ["O", "4a", 0.0426, 0.6783, 0.4139], ["O", "4a", 0.0739, 0.6611, 0.2174], ["O", "4a", 0.1535, 0.9376, 0.8534], ["O", "4a", 0.1548, 0.9424, 0.6402], ["F", "4a", 0.1463, 0.1786, 0.2503], ["F", "4a", 0.1788, 0.4059, 0.7499]]}}, "notes_on_the_results": {"notes": ["The crystal's relaxation moved far from the starting structure.", "Through its 2 O and 4 F, Ni shares edges with 2 Ni.", "The strongest bonds, judged by their lengths, form chains, and the shortest contact between those is O–O at 2.79 Å.", "Started from a learned potential's guess instead, DFT ends with 16 of the 28 atoms over 0.15 Å from the places that are given, by up to 0.33 Å for O, in a cell that is strained by up to 6%. That is 1618 meV higher for all 28 atoms together, or 58 meV per atom.", "The formation energy is relative to ferromagnetic fcc Ni, O₂ molecules and F₂ molecules."]}, "run_times": {"relaxation_and_ground_state": ["The learned potential PET-OMat, first guess at the structure, which DFT may not use (28 atoms): 17 s on 4 vCPUs (AMD EPYC).", "r²SCAN+rVV10 single point, 51 runs (spin-polarised): from 22 s (28 atoms, 24 k-points) to 1.7 min (28 atoms, 48 k-points, light settings) on 16 vCPUs (AMD EPYC), summing to 32 min.", "r²SCAN+rVV10 single point, 2 runs (28 atoms, light settings): 25 s (48 k-points) and 31 s (50 k-points) on 4 vCPUs (AMD EPYC).", "r²SCAN+rVV10 relaxation, 25 runs (spin-polarised): from 19 s (28 atoms, 24 k-points, 2 steps) to 6.4 min (56 atoms, 45 k-points, 21 steps) on 16 vCPUs (AMD EPYC), summing to 38 min.", "r²SCAN+rVV10 single point, 3 runs (56 atoms, spin-polarised): from 97 s (32 k-points, light settings) to 3.4 min (24 k-points, light settings) on 16 vCPUs (AMD EPYC), summing to 7.3 min.", "r²SCAN+rVV10 relaxation, with its SCF unconverged (28 atoms, 48 k-points, spin-polarised, 2 steps): 7.3 min on 16 vCPUs (AMD EPYC).", "r²SCAN+rVV10 relaxation, unconverged (28 atoms, 48 k-points, spin-polarised, 30 steps): 46 min on 32 vCPUs (AMD EPYC).", "r²SCAN+rVV10 relaxation, unconverged, 2 runs (spin-polarised): 7.6 min (28 atoms, 48 k-points, 30 steps) and 16 min (56 atoms, 60 k-points, 31 steps) on 16 vCPUs (AMD EPYC).", "r²SCAN+rVV10 single point with band energies, 2 runs (56 atoms, 60 k-points, spin-polarised): 2.3 min (bands at 18 k-points) and 2.5 min (bands at 37 k-points) on 16 vCPUs (AMD EPYC).", "Together these used 55 vCPU-hours."]}}